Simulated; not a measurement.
{"formula": "Rb3K3MgCl8", "space_group": "R-3m", "property": "orbital make-up of the electronic states", "method": {"name": "r²SCAN+rVV10, with Löwdin's projections of the states", "program": "our DFT code", "known_error": "In our tests on 61 crystals, our DFT code and VASP agreed within 0.05 eV on a centre and 1 point on a share nine times in ten, but another choice of orbitals often changes a share by 10 to 60% of itself, and typically moves a centre by 0.1 eV, or by 0.3 for an early metal's d and 0.7 for a metal's p."}, "notes": ["Our DFT code projects the states on free atoms' orbitals, made orthogonal by Löwdin's method, and our own script averages over energy, so counts and shares are approximate.", "A shell's centre is the mean energy of the middle 80% of its filled states, over all its element's atoms, and its marks are the means around their 10% and 90% points. Its count includes its share of the bonds, so a formally empty shell has one too.", "Energies are from the valence-band top, and states are counted down to −17 eV. A shell may have gaps between its marks, so its centre is a mean and needn't be a level. Weight in a distant band can pull a mark far out, and the centre too.", "The shares of the highest filled and the lowest empty state are means over any states that are degenerate with them. Those within 0.3 eV can differ, since a flatter band nearby can outweigh that state.", "These states are calculated without spin–orbit coupling, which would split Rb 4p.", "The remaining notes are on the crystal's structure and ground state.", "The gap of a halide in r²SCAN+rVV10 is typically 25 to 35% too narrow, by our tests."], "caution": "Some of these results are doubtful; see the notes after them.", "values": {"filled_shells": {"Rb 4p": {"electrons_per_atom": 6.0, "centre_eV": -8.33, "lower_mark_eV": -8.4, "upper_mark_eV": -8.2}, "K 3p": {"electrons_per_atom": 6.0, "centre_eV": -10.94, "lower_mark_eV": -11.0, "upper_mark_eV": -10.9}, "Cl 3p": {"electrons_per_atom": 5.8, "centre_eV": -0.64, "lower_mark_eV": -1.5, "upper_mark_eV": -0.1}}, "shares_within_0.3_eV_of_the_valence_band_top_percent": {"Cl 3p": 98, "the rest": 2}, "shares_within_0.3_eV_of_the_conduction_band_bottom_percent": {"Cl 3p": 2, "the rest": 98}, "shares_of_the_highest_filled_state_percent": {"Cl 3p": 99, "the rest": 1}, "shares_of_the_lowest_empty_state_percent": {"the rest": 100}}, "structure": {"cell": {"a": 8.772, "c": 22.291}, "sites": [["Rb", "9d", 0.5, 0, 0.5], ["K", "9e", 0.5, 0, 0], ["Mg", "3a", 0, 0, 0], ["Cl", "6c", 0, 0, 0.2549], ["Cl", "18h", 0.1383, 0.8617, 0.0656]], "relaxed_in": "r²SCAN+rVV10", "starting_structure": "a calculated one from the Alexandria database"}, "ground_state": {"method": "r²SCAN+rVV10", "program": "our DFT code", "energy_above_hull_meV_per_atom": 41, "magnetic_order": "none"}, "notes_on_the_results": {"notes": ["The highest energy at which Rb 4p holds most of the states is −8.19 eV, and the next band begins 5.85 eV above that. The highest energy at which K 3p holds most of the states is −10.79 eV, and the next band begins 2.30 eV above that.", "The rest of the states lies in shells that aren't named, such as most elements' outer s, or in no orbital, as between the atoms. At the conduction-band bottom it is so large that the named shells are a poor description. Most metals' empty p shells aren't projected on, so their neighbours' counts and shares take in part of that weight."]}, "run_times": {"this_property": ["Our DFT code, r²SCAN+rVV10 single point with density of states (15 atoms, 4×4×4 k-mesh, 8×8×8 k-mesh for the density of states): 56 s on 16 vCPUs (Intel Xeon)."]}}